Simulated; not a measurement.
{"formula": "CsMnO4", "space_group": "Pnma", "property": "Bader charges", "method": {"name": "r²SCAN, with Bader's analysis of the density", "program": "our DFT code", "known_error": "In our tests on over 100 crystals, our DFT code's and VASP's mean charges of an element differed by 0.01 e in the median, and by about 0.3 e at most, in perchlorates, where our DFT code's match a calculation with all the electrons."}, "notes": ["A Bader charge is not an oxidation state: in a salt it's usually smaller, and in an alloy it also counts how the atoms share the space.", "Our own script averages the atoms' charges, and gives any maximum of the density on a bond between two like atoms of a non-metal or metalloid to those atoms.", "The remaining notes are on the crystal's structure and ground state.", "The gap in r²SCAN is typically 20 to 30% too narrow, by our tests."], "structure": {"cell": {"a": 10.042, "b": 5.742, "c": 7.973}, "sites": [["Cs", "4c", 0.1954, 0.25, 0.1483], ["Mn", "4c", 0.04, 0.25, 0.7103], ["O", "4c", 0.126, 0.25, 0.5424], ["O", "4c", 0.3846, 0.25, 0.8312], ["O", "8d", 0.0751, 0.0238, 0.8184]], "relaxed_in": "r²SCAN", "starting_structure": "a measured one from the Crystallography Open Database"}, "values": {"mean_charges_e": {"Cs": 0.94, "Mn": 2.07, "O": -0.75}, "mean_basin_volumes_Å3": {"Cs": 34.0, "Mn": 7.2, "O": 18.1}}, "ground_state": {"method": "r²SCAN", "program": "our DFT code", "energy_above_hull_meV_per_atom": 0, "magnetic_order": "none"}, "run_times": {"this_property": ["Our DFT code, r²SCAN single point with Bader charges (24 atoms, 90 k-points): 14 s on 16 vCPUs (AMD EPYC)."]}}